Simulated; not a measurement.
{"formula": "DyAl3Cl12", "space_group": "P3_112", "property": "point defect", "of": {"defect": "Mg on Al's site", "site": ["Al", "3b", 0.9286, 0.0714, "5/6"]}, "method": {"name": "DD-RSH-CAM supercell at one k-point, with the atoms held where r²SCAN+rVV10 left them after a search in PBEsol, and corrected for its size", "program": "VASP 6.6.1, with our DFT code for the band gap and the permittivities, and pydefect 0.10.1 for the correction", "known_error": "Four deep acceptors' levels were 0.4 to 1.2 eV deeper than measured."}, "notes": ["The remaining notes are on the crystal's structure and ground state.", "Dy is calculated as trivalent, with its 4f electrons held in the core, so their moment and levels are left out. Its PAW file is pslibrary's, regenerated with an added f projector that was set by agreement with VASP.", "The gap in r²SCAN+rVV10 is usually too narrow, but the 4f levels that are left out, above all Pr's and Tb's, can really lie inside a wide gap, and make the real one narrower still."], "caution": "Some of these results are doubtful; see the notes after them.", "structure": {"cell": {"a": 10.331, "c": 15.305}, "sites": [["Dy", "3a", 0.1689, 0.8311, "1/3"], ["Al", "3b", 0.9286, 0.0714, "5/6"], ["Al", "6c", 0.0305, 0.4434, 0.2653], ["Cl", "6c", 0.0092, 0.1754, 0.5147], ["Cl", "6c", 0.0208, 0.4775, 0.6087], ["Cl", "6c", 0.1589, 0.3401, 0.2846], ["Cl", "6c", 0.1616, 0.5028, 0.8041], ["Cl", "6c", 0.2796, 0.1297, 0.3849], ["Cl", "6c", 0.5007, 0.1808, 0.8753]], "relaxed_in": "r²SCAN+rVV10", "starting_structure": "a measured one from the Crystallography Open Database"}, "values": {"stable_charges": null, "transition_levels": null}, "ground_state": {"method": "r²SCAN+rVV10", "program": "our DFT code", "energy_above_hull_meV_per_atom": 39, "magnetic_order_without_4f_moments": "none"}, "notes_on_the_results": {"notes": ["Charges from +1 to −1 were calculated, in a supercell of 48 atoms whose images lie 10.3 Å apart. There, at one mean-value k-point, away from Γ, VASP relaxed eleven defect structures with PBEsol, and then, with r²SCAN+rVV10, the best at each charge that the defect held. A relaxation stops, often at its first step in the second functional, once it is predicted to gain under 4 meV more in the first or 8 meV in the second, and that gain is counted. One that runs out of steps may have up to 50 meV left. The size correction (after Kumagai and Oba) uses a static permittivity taken as 3.9. In our DFT code's perturbation theory with r²SCAN a polar vibration is too near zero in frequency to fix the permittivity, and that vibration is taken as real and very soft. Of two sites it is on the one that is lowest at a charge of −1, by 0.52 eV in PBEsol. Its other charges were started only there, and on another site its levels may differ.", "VASP then ran DD-RSH-CAM on three of the defect's structures and on the perfect cell, with the atoms held. Those are the states that were stable in r²SCAN or might become so, and the hybrid hasn't tested any other charge. The valence-band top is the perfect cell's highest level, moved by r²SCAN's step from its k-point to the true top, and the gap of 8.2 eV is DD-RSH-CAM's by our DFT code. The 4f electrons of Dy are held in the core, so any band edge, level or trapping that they would bring is left out. DD-RSH-CAM's share of exact exchange falls from 100% at short range to 40% at long range, which is the inverse of the crystal's electronic permittivity, and is half way between at 0.4 Å.", "Its levels in DD-RSH-CAM aren't settled, since not every run finished soundly.", "Counting from the valence-band top, the study from r²SCAN+rVV10's energies, in HSE06's gap of 5.7 eV, has (0/−1) at 1.78 eV. That puts (0/−1) 3.93 eV below HSE06's conduction-band bottom. That study's energy at a charge of 0 isn't plain r²SCAN's, whose self-interaction tends to spread a carrier. The trapped hole's energy is taken from its orbital, as calculated in the same structure without that carrier.", "These further numbers aren't settled. By DD-RSH-CAM's own states, at 0 and −1, (0/−1) lies 1.97 eV above the valence-band top.", "The remaining notes are on the crystal's structure and ground state.", "Its volume ends 5% smaller than in the measured structure from which it began. The calculation leaves out thermal and zero-point expansion."]}, "run_times": {"this_property": ["Our DFT code, r²SCAN DFPT permittivity and Born charges with their ground state (48 atoms, 12 k-points): 9.8 min on 16 vCPUs (Intel Xeon).", "Our DFT code, RPA@r²SCAN dielectric matrix at one q-point with its ground state (48 atoms, 1 k-point, 5,902 empty bands, 100 eV screening cutoff): 14 min on 16 vCPUs (Intel Xeon).", "Our DFT code, DD-RSH-CAM single point (48 atoms, 3 k-points): 5.0 min on 32 vCPUs (Intel Xeon).", "Our DFT code, r²SCAN single point (48 atoms, 12 k-points): 48 s on 4 vCPUs (AMD EPYC).", "Our DFT code, r²SCAN single point (48 atoms, 48 k-points): 26 s on 16 vCPUs (AMD EPYC).", "Our DFT code, r²SCAN single point with band energies, 3 runs (48 atoms): from 18 s (12 k-points, bands at 3 k-points) to 33 s (12 k-points, bands at 18 k-points) on 16 vCPUs (AMD EPYC), summing to 70 s.", "Our DFT code, HSE06 single point (48 atoms, 3 k-points): 2.0 min on 32 vCPUs (AMD EPYC).", "Our DFT code, r²SCAN DFPT Γ-point phonons, permittivity and Born charges with their ground state (48 atoms, 12 k-points): 90 min on 16 vCPUs (AMD EPYC).", "pydefect, finite-size charge corrections, 16 runs: 1 to 3 s each on 4 vCPUs (AMD EPYC), summing to 32 s.", "Its runs, timed or not, include those on the perfect crystal, and the semilocal search for the defect's structures."]}}